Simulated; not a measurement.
{"formula": "NiPdS4", "space_group": "C2/c", "property": "lattice thermal conductivity", "of": {"temperature_K": 600}, "method": {"name": "the phonons' Boltzmann equation with three-phonon, four-phonon and isotope scattering but none by electrons, and wave-like tunnelling between branches, on forces from r²SCAN+rVV10", "program": "The DFT code, phono3py 4.13 and FourPhonon 1.3, with our own scripts for the force constants", "known_error": "In our test of r²SCAN+rVV10 near 300 K on 14 crystals of layers or chains, and none of molecules, it was typically a factor of 1.4 from the measured value, and mostly too high. None of those was a metal or a magnet, or held hydrogen."}, "notes": ["Ni and Pd are ordered here on sites with like surroundings, over which a real sample may mix them at random. The conductivity is the ordered model's. Scattering by disorder is left out, so the disordered alloy's may be several times lower, above all where it mixes unlike masses.", "The conductivity is a mean over directions, for the perfect lattice as it is at 0 K, whether or not that survives to this temperature.", "The force constants were fitted to the forces in 118 randomly displaced supercells, without the long-range forces of Born charges, which need a gap.", "Across weak bonds the value is the least sure: in three layered crystals, other random supercells moved it by 11 to 24%, and the ratio of the best direction to the worst by up to 37%.", "The strongest bonds set the cubic forces' share, which says little of a loosely held atom.", "The carriers' medians are weighted by the heat that each mode carries, and that of the free path needn't be the product of the other two. These medians follow whichever modes still carry the heat, so more scattering can raise them.", "The carriers' speed along a direction is only its part that way, and the figures that name no direction are of the mean.", "Branches are counted from the lowest at each wavevector.", "The phonons' mesh has 770 wavevectors, and a listed mode's share of the heat is that of all its equivalent wavevectors together. The modes nearest Γ also stand for the longer waves that the mesh misses, so their shares, and those of the lowest frequencies, depend on the mesh. The four-phonon rates are sampled at random, so the lifetime and share of a mode that is scattered mostly that way can be far off.", "Tunnelling between branches is in the conductivity, and is left out of the shares of the heat and of the medians.", "An element's sites are numbered in the order in which the structure lists them.", "The heat capacity and the diffusivity too are the vibrations' alone.", "The supercells' electrons are smeared by 0.2 eV, which weakens any anomaly that comes from the Fermi surface.", "Wavevectors q are in the reciprocal axes of the conventional cell."], "caution": "Some of these results are doubtful; see the notes after them.", "structure": {"cell": {"a": 12.262, "b": 7.269, "c": 5.463, "beta": 115.7}, "sites": [["Ni", "4c", 0.25, 0.25, 0], ["Pd", "4e", 0, 0.2788, 0.25], ["S", "8f", 0.0696, 0.1884, 0.9457], ["S", "8f", 0.197, 0.3299, 0.5705]], "relaxed_in": "r²SCAN+rVV10", "starting_structure": "a calculated one from the Alexandria database"}, "values": {"conductivity_W_per_m_K": 2.9, "conductivity_by_axis_W_per_m_K": {"a": 4.0, "b": 0.55, "c": 3.5}, "principal_conductivities_W_per_m_K": [0.55, 3.3, 4.9], "isotopically_pure_conductivity_W_per_m_K": 2.9, "conductivity_in_100_nm_grains_W_per_m_K": 2.3, "conductivity_by_axis_within_one_100_nm_grain_W_per_m_K": {"a": 3.2, "b": 0.42, "c": 2.9}, "frequency_below_which_heat_is_carried_in_100_nm_grains_cm-1": {"50%": 66, "90%": 162}, "percent_of_heat_by_the_lowest_three_branches_in_100_nm_grains": 53, "lattice_thermal_diffusivity_mm2_per_s": 1.3, "isochoric_heat_capacity_MJ_per_m3_K": 2.18, "heat_carriers": {"median_free_path_nm": 16, "median_speed_km_per_s": 3.5, "median_lifetime_ps": 4.2, "percent_of_heat_capacity_that_carries_half_the_heat": 1.1}, "heat_carriers_along_the_best_direction": {"median_speed_km_per_s": 3.1, "median_lifetime_ps": 3.9, "percent_of_heat_capacity_that_carries_half_the_heat": 0.69}, "heat_carriers_along_the_worst_direction": {"median_speed_km_per_s": 1.5, "median_lifetime_ps": 13, "percent_of_heat_capacity_that_carries_half_the_heat": 0.12}, "frequency_below_which_heat_is_carried_cm-1": {"50%": 49, "90%": 145}, "percent_of_heat_by_frequency_cm-1": {"0 to 50": 52, "50 to 75": 12, "75 to 100": 15, "100 to 125": 7, "125 to 150": 5, "150 to 175": 2, "175 to 200": 2, "200 to 225": 1, "over 225": 4}, "percent_of_heat_by_branch": {"1": 15, "2": 25, "3": 21, "4": 7, "5": 5, "6": 5, "7 to 36": 20}, "modes_that_carry_the_most_heat": [{"branch": 3, "at": "q = (1/5, 1/7, 0)", "equivalent_wavevectors": 4, "frequency_cm-1": 48, "speed_km_per_s": 7.3, "lifetime_ps": 9.3, "percent_of_heat": 3.0}, {"branch": 3, "at": "q = (0, 1/7, 1/11)", "equivalent_wavevectors": 4, "frequency_cm-1": 43, "speed_km_per_s": 6.7, "lifetime_ps": 10, "percent_of_heat": 2.8}, {"branch": 2, "at": "q = (1/5, 0, −1/11)", "equivalent_wavevectors": 2, "frequency_cm-1": 29, "speed_km_per_s": 4.7, "lifetime_ps": 37, "percent_of_heat": 2.7}, {"branch": 2, "at": "q = (1/5, 1/7, −1/11)", "equivalent_wavevectors": 4, "frequency_cm-1": 29, "speed_km_per_s": 4.5, "lifetime_ps": 22, "percent_of_heat": 2.7}, {"branch": 2, "at": "q = (1/5, 1/7, 0)", "equivalent_wavevectors": 4, "frequency_cm-1": 27, "speed_km_per_s": 4.0, "lifetime_ps": 24, "percent_of_heat": 2.4}, {"branch": 2, "at": "q = (0, 1/7, 1/11)", "equivalent_wavevectors": 4, "frequency_cm-1": 31, "speed_km_per_s": 4.5, "lifetime_ps": 18, "percent_of_heat": 2.1}, {"branch": 3, "at": "q = (0, 2/7, 1/11)", "equivalent_wavevectors": 4, "frequency_cm-1": 45, "speed_km_per_s": 6.4, "lifetime_ps": 10.0, "percent_of_heat": 1.9}, {"branch": 2, "at": "q = (1/5, 0, 0)", "equivalent_wavevectors": 2, "frequency_cm-1": 26, "speed_km_per_s": 4.3, "lifetime_ps": 32, "percent_of_heat": 1.8}], "heat_capacity_weighted_anharmonic_linewidth_percent_of_frequency": 4.7, "cubic_forces_at_classical_thermal_displacements_percent_of_harmonic": 24, "four_phonon_percent_of_heat_carrying_phonons_scattering": 17, "tunnelling_percent_of_conductivity": 11}, "ground_state": {"method": "r²SCAN+rVV10", "program": "dft", "energy_above_hull_meV_per_atom": 138, "magnetic_order": "none"}, "notes_on_the_results": {"notes": ["The direction of the lowest principal value lies along b.", "In r²SCAN+rVV10 the crystal has no gap, or one of under 0.1 eV. Heat that electrons carry, which is most of a good metal's, is left out, and so is their scattering of phonons. In our test, InAs, InSb and black phosphorus, whose calculated gaps are under 0.1 eV, came within 13% of their measured conductivities. Cu, TiC and θ-TaN came within 15% of the lattice's part in published calculations that have that scattering, but W was 4 times as high. Al was about 2 to 3.5 times as high as published even without it. TiN, HfN, TaC and NbC, which were checked for their high values, were 4 to 9 times as high as published lattice parts.", "The conductivity would be 20% higher without four-phonon scattering, and 1% lower in the relaxation-time approximation.", "Our own correction for the longest sound waves, which phono3py's mesh samples poorly, gives 9% of the conductivity.", "The grains' walls are taken to scatter every phonon. The conductivity in grains includes 0.31 W/(m K) of tunnelling, which was calculated again with the walls' scattering added to the modes' widths. The values by axis within one grain include tunnelling.", "Tunnelling isn't calculated again for the mean values without four-phonon scattering and with one isotope of each element, but is held at 0.31 W/(m K).", "By the fitted force constants, the lowest optical mode at Γ is 49 cm⁻¹, moving the atoms mostly along b, with 59% of its kinetic energy on Ni and 40% on S (37% on S2); and the lowest mode of the waves that double the cell, at the zone-boundary point q = (1, 0, 0), is 22 cm⁻¹, with 43% of its kinetic energy on S (22% on S2 and 22% on S1), 37% on Pd and 20% on Ni. Under 40 cm⁻¹ the fit can be off by tens of cm⁻¹, and can hide a weak instability. A mode can be low because its atoms are heavy, so these shares needn't show which atom is held most loosely.", "At 600 K its phonons are strongly damped. Heat then also shifts their frequencies, which is left out, and can change the value by a third or more.", "A separate calculation of its harmonic spectrum, by frozen waves, found no imaginary mode at its own wavevectors.", "The remaining notes are on the crystal's structure and ground state.", "The crystal's relaxation moved far from the starting structure.", "The ground state's bands, in r²SCAN+rVV10, touch or overlap only slightly, and that functional can close a real gap."]}, "run_times": {"this_property": ["Drawing of randomly displaced supercells: 2 s on 4 vCPUs (AMD EPYC).", "r²SCAN+rVV10 single point, 122 runs: from 9 s (48 atoms, 18 k-points) to 95 s (60 atoms, 32 k-points) on 16 vCPUs, summing to 75 min.", "phono3py and FourPhonon, phonon Boltzmann transport with three-phonon scattering and randomly sampled four-phonon processes, after a fit of force constants to given forces (12 atoms, 770 three-phonon q-points): 6.7 min on 16 vCPUs (AMD EPYC).", "Together these used 22 vCPU-hours."]}}